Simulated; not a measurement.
{"formula": "TiPdAl", "space_group": "P6_3/mmc", "property": "surface energy and work function", "of": {"face": "(1 0 -1 1)", "terminations": ["Pd, with Ti at 0.25 Å beneath it as cut", "Al, with Ti at 0.24 Å beneath it as cut"]}, "method": {"name": "r²SCAN on a slab", "program": "dft", "known_error": "In our r²SCAN tests on four faces of Fe and Ni, work functions were 0.25 to 1.0 eV too low, and Fe's mean surface energy matched measurement; other magnets' are untested."}, "notes": ["The slab was started in the crystal's magnetic order, and no other was tried at the face.", "The surface stress is rough: in our test on one face of a metal, it went from 0.8 to 1.9 N/m with the mesh and the thickness.", "The moments are sizes, for each element's outermost atoms, however deep those lie. Each is within a sphere whose radius is about 0.4 of its atom's shortest bond, so a change in that bond at the face changes the value by that alone.", "The cut breaks 17.0 Pd–Al (2.55 to 2.71 Å), 17.0 Ti–Al (2.88 to 2.91 Å), 17.0 Ti–Pd (2.88 to 2.91 Å) and 3.4 Ti–Ti (2.66 Å) bonds per nm², for the two new faces together.", "The slab's two sides differ, so its energy and stress are their means, and any pair of numbers is in the order of the terminations.", "The slab is bare and stoichiometric. A learned potential (PET-OMat) chose its cut and starting positions, from which r²SCAN relaxed it, with its middle held. A reconstruction may have been missed, and no other thickness was tried."], "caution": "The crystal's structure or ground state is in some doubt; see the notes after the results.", "values": {"mean_surface_energy_J_per_m2": 1.99, "work_function_eV": [4.15, 3.98], "mean_tensile_surface_stress_averaged_over_directions_N_per_m": 1.5, "outer_atoms_move_out_from_slab_middle_A": [{"Pd": -0.18}, {"Al": -0.09}], "moment_within_spheres_of_topmost_atoms_μB": [{"Ti": 0.98}, {"Ti": 1.01}], "their_moment_within_spheres_in_the_crystal_μB": [{"Ti": 0.45}, {"Ti": 0.45}]}, "structure": {"cell": {"a": 4.425, "c": 5.429}, "sites": [["Ti", "2a", 0, 0, 0], ["Pd", "2c", "1/3", "2/3", 0.25], ["Al", "2d", "1/3", "2/3", 0.75]], "relaxed_in": "r²SCAN", "starting_structure": "a calculated one, made by putting other elements into a structure from the Materials Project or the Crystallography Open Database and relaxing it with the learned potential PET-OMat", "slab": {"atoms": 96, "thickness_A": 12.5, "surface_cell": {"a": 9.39, "b": 12.9, "gamma": 104.0}}}, "ground_state": {"method": "r²SCAN", "program": "dft", "energy_above_hull_meV_per_atom": 0, "magnetic_order": "antiferromagnetic"}, "notes_on_the_results": {"notes": ["Another cut of this face gives 2.01 J/m², as the mean of its two sides.", "The remaining notes are on the crystal's structure and ground state.", "DFT often gives a metal weak moments that the real one lacks, so this one's may not be real.", "In its magnetic order, a distortion shifts atoms by up to 0.03 Å, which is averaged out in the structure that is given."]}, "run_times": {"this_property": ["The learned potential PET-OMat, first guess at the structure, which DFT may not use (24 atoms): 11 s on 4 vCPUs (Intel Xeon).", "The learned potential PET-OMat, screening and relaxations of candidate slabs, 5 runs: from 36 s (at most 96 atoms, 1 face) to 2.2 min (at most 96 atoms, 7 faces) on 16 vCPUs, summing to 6.9 min.", "r²SCAN relaxation in a fixed cell, 6 runs (spin-polarised, cell with vacuum): from 96 s (48 atoms, 36 k-points, 5 steps) to 13 min (96 atoms, 12 k-points, 6 steps) on 16 vCPUs, summing to 37 min.", "r²SCAN single point, 9 runs (spin-polarised): from 83 s (48 atoms, 52 k-points, cell with vacuum) to 17 min (96 atoms, 30 k-points, cell with vacuum) on 16 vCPUs, summing to 53 min.", "Together these used 26 vCPU-hours.", "These runs were for 6 cuts of its faces together."]}}